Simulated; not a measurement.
{"formula": "RbTcCl6", "space_group": "R-3m", "property": "Bader charges", "method": {"name": "r²SCAN+rVV10, with Bader's analysis of the density", "program": "our DFT code", "known_error": "In our tests on over 100 crystals, our DFT code's and VASP's mean charges of an element differed by 0.01 e in the median, and by about 0.3 e at most, in perchlorates, where our DFT code's match a calculation with all the electrons."}, "notes": ["A Bader charge is not an oxidation state: in a salt it's usually smaller, and in an alloy it also counts how the atoms share the space.", "Our own script averages the atoms' charges, and gives any maximum of the density on a bond between two like atoms of a non-metal or metalloid to those atoms.", "Electrons between the atoms, as in an electride, count as an atom's unless the density has a maximum there.", "The remaining notes are on the crystal's structure and ground state.", "Without a U, r²SCAN+rVV10 can turn an insulating oxide or halide with moments into a metal.", "r²SCAN+rVV10 can give a metal moments that are too large, or that the real one lacks, and can choose the wrong order."], "caution": "The crystal's structure or ground state is in some doubt; see the notes after the results.", "structure": {"cell": {"a": 9.231, "c": 8.499}, "sites": [["Rb", "3a", 0, 0, 0], ["Tc", "3b", 0, 0, 0.5], ["Cl", "18h", 0.1181, 0.8819, 0.658]], "relaxed_in": "r²SCAN+rVV10", "starting_structure": "a calculated one from the Alexandria database"}, "values": {"mean_charges_e": {"Rb": 0.88, "Tc": 1.82, "Cl": -0.45}, "mean_basin_volumes_Å3": {"Rb": 26.2, "Tc": 11.7, "Cl": 28.5}}, "ground_state": {"method": "r²SCAN+rVV10", "program": "our DFT code", "energy_above_hull_meV_per_atom": 53, "magnetic_order": "ferromagnetic"}, "notes_on_the_results": {"notes": ["The remaining notes are on the crystal's structure and ground state.", "The Tc ions lie on a symmetry axis and, by a rough count from the net moment, may have their d level partly filled. Uniform strains that split it led to no clearly lower state, but no run started from a Jahn–Teller distortion that alternates from ion to ion. So r²SCAN+rVV10 could have missed a gap that needs such a distortion, or an order of the orbitals or charges."]}, "run_times": {"this_property": ["Our DFT code, r²SCAN+rVV10 single point with Bader charges (8 atoms, 8×8×8 k-mesh, spin-polarised): 30 s on 16 vCPUs (Intel Xeon)."]}}